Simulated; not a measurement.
{"formula": "Li2RaP2", "space_group": "I4/mmm", "property": "electric field gradients and quadrupole couplings", "method": {"name": "r²SCAN", "program": "dft", "known_error": "In our tests on 74 crystals, 83 quadrupole couplings of various elements lay typically 10% from the measured ones, and within 25% four times in five, though small ones can be far off."}, "notes": ["The gradients are for atoms at rest. Vzz is the tensor's principal value of largest size. A coupling is the size of eQVzz/h, for the isotope's tabulated quadrupole moment Q (Stone, IAEA, INDC(NDS)-0833, 2021).", "We haven't compared a gradient at Ra with measurement, so the known error doesn't cover it.", "The values leave out spin–orbit coupling.", "The remaining notes are on the crystal's structure and ground state.", "Nearly all the compounds of Ra from which the hull is built are copies of like elements' compounds, so a missing competing phase is likelier than usual."], "structure": {"cell": {"a": 4.564, "c": 10.05}, "sites": [["Li", "4d", 0, 0.5, 0.25], ["Ra", "2a", 0, 0, 0], ["P", "4e", 0, 0, 0.3853]], "relaxed_in": "r²SCAN", "starting_structure": "a guess, made by putting other elements into another crystal's structure, with its cell estimated from like compounds, by learned potentials and a fit to DFT's volumes"}, "values": {"sites": {"Li": {"Vzz_1e21_V_per_m2": 0.02, "asymmetry": 0.0, "Vzz_axis": "along c", "isotope": "7Li", "quadrupole_coupling_size_MHz": 0.02, "highest_NQR_line_MHz": 0.01}, "Ra": {"Vzz_1e21_V_per_m2": 18.4, "asymmetry": 0.0}, "P": {"Vzz_1e21_V_per_m2": 12.4, "asymmetry": 0.0}}}, "ground_state": {"method": "r²SCAN", "program": "dft", "energy_above_hull_meV_per_atom": 0, "magnetic_order": "none"}, "notes_on_the_results": {"notes": ["The remaining notes are on the crystal's structure and ground state.", "At its size, the gap in r²SCAN is typically 20 to 40% too narrow, by our tests, and can be under half the real one."]}, "run_times": {"this_property": ["r²SCAN single point with electric field gradients (5 atoms, 400 k-points): 2 s on 4 vCPUs (AMD EPYC)."]}}